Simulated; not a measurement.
{"formula": "DyCuGe", "space_group": "P6_3mc", "property": "relaxed structure and ground state", "method": {"name": "RPBE", "program": "our DFT code", "in_general": "The crystal is relaxed with density functional theory in our DFT code, a plane-wave PAW code, using RPBE, a GGA functional, with spin. DFT starts from a learned potential's guess (PET-MAD or PET-OMat) where that lies near the starting structure, and from the starting structure too where the guess goes far. A few collinear magnetic orders are tried wherever a moment survives, and the relaxation keeps the starting symmetry unless such an order lowers it. All this is at 0 K, for perfectly ordered crystals, without zero-point energy, spin–orbit coupling, a Hubbard U or long-range dispersion forces.", "caveats": ["Holding 4f in the core can leave false steps in formation energy against La and Lu, which keep it in the valence. We haven't measured them in RPBE. A frozen 4f shell overstates the lanthanides' contraction. In our r²SCAN tests against measured cells, insulators' volumes were typically 2% too large with Pr or Nd and 1 to 2% too small with Dy to Tm, against 0.5% too large with Y, La or Lu.", "Our PAW files hold the 4f electrons of Dy in the core, as those of a trivalent ion, so its 4f moments and levels are left out unless a method treats that shell by name."]}, "notes": ["Dy is calculated as trivalent, with its 4f electrons held in the core, so their moment and levels are left out. Its PAW file is pslibrary's, regenerated by Quantum ESPRESSO 7.5's atomic code with an added f projector that was set by agreement with VASP.", "Holding 4f in the core can leave false steps in formation energy against La and Lu, which keep it in the valence. We haven't measured them in RPBE. A frozen 4f shell overstates the lanthanides' contraction. In our r²SCAN tests against measured cells, insulators' volumes were typically 2% too large with Pr or Nd and 1 to 2% too small with Dy to Tm, against 0.5% too large with Y, La or Lu."], "values": {"volume_Å3_per_atom": 19.7, "density_g_per_cm3": 8.39, "formation_energy_eV_per_atom": -0.667, "band_gap_eV": 0.0, "magnetic_order_without_4f_moments": "none"}, "structure": {"cell": {"a": 4.289, "c": 7.421}, "sites": [["Dy", "2a", 0, 0, 0], ["Cu", "2b", "1/3", "2/3", 0.2268], ["Ge", "2b", "1/3", "2/3", 0.7697]], "relaxed_in": "RPBE", "starting_structure": "a calculated one from the Materials Project", "before_relaxation": {"space_group": "P6_3mc", "cell": {"a": 4.232, "c": 7.203}, "sites": [["Dy", "2a", 0, 0, 0], ["Cu", "2b", "1/3", "2/3", 0.2139], ["Ge", "2b", "1/3", "2/3", 0.7758]]}}, "notes_on_the_results": {"notes": ["Relaxed DyCuGe: space group P6_3mc, 6 atoms in the primitive cell, 19.70 Å³ per atom, 8.39 g/cm³", "Neighbours: Dy has 6 Cu (3 at 2.99 and 3 at 3.20 Å), 6 Ge (3 at 3.01 and 3 at 3.18 Å) and 2 Dy at 3.71 Å. Cu has 3 Ge at 2.50 Å and 6 Dy (3 at 2.99 and 3 at 3.20 Å). Ge has 3 Cu at 2.50 Å and 6 Dy (3 at 3.01 and 3 at 3.18 Å).", "Formation energy: −0.667 eV per atom, from hcp Dy (space group P6_3/mmc), fcc Cu (space group Fm-3m) and Ge (space group Fd-3m).", "Magnetism: no moments. No lower state came from starting with parallel spins. Dy's 4f moment is left out, since its 4f electrons are held in the core.", "Band gap (RPBE): none, so it is a metal. Its electrons could fill whole bands, but these overlap the next by at least 1.15 eV. The density of states at the Fermi level, averaged over about 0.1 eV, is 0.19 per eV per atom."]}, "run_times": {"this_calculation": ["The learned potential PET-OMat, first guess at the structure, which DFT may not use (6 atoms): 9 s on 4 vCPUs (Intel Xeon).", "Our DFT code, RPBE single point, 5 runs (6 atoms): from 8 s (320 k-points, light settings) to 30 s (320 k-points, spin-polarised, light settings) on 4 vCPUs (Intel Xeon), summing to 98 s.", "Our DFT code, RPBE relaxation (6 atoms, 405 k-points, 10 steps): 78 s on 4 vCPUs (Intel Xeon).", "Our DFT code, RPBE single point with band energies (6 atoms, 486 k-points, bands at 155 k-points): 35 s on 4 vCPUs (Intel Xeon).", "Together these used 15 vCPU-minutes."]}}